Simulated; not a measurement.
{"formula": "PaH3", "space_group": "Pm-3n", "property": "surface energy and work function", "of": {"face": "(1 0 0)", "terminations": ["half a plane of H, with Pa at 0.36 Å beneath it as cut", "half a plane of H, with 2 H at 0.29 Å and Pa3H4 at 1.32 Å beneath it as cut"]}, "method": {"name": "r²SCAN on a slab", "program": "dft", "known_error": "In our r²SCAN tests on four faces of Fe and Ni, work functions were 0.25 to 1.0 eV too low, and Fe's mean surface energy matched measurement; other magnets' are untested."}, "notes": ["The slab was started in the crystal's magnetic order, and no other was tried at the face.", "Its f electrons can settle in other orbitals than the crystal's, which isn't checked directly. In our tests that moved a metal's surface energy by about 0.1 J/m², and made an oxide's far too high.", "The surface stress is rough: in our test on one face of a metal, it went from 0.8 to 1.9 N/m with the mesh and the thickness.", "The moments are sizes, for each element's outermost atoms, however deep those lie. Each is within a sphere whose radius is about 0.4 of its atom's shortest bond, so a change in that bond at the face changes the value by that alone.", "The cut leaves half of one plane on each side, and a face that ends in a whole plane can have very different values.", "The slab's two sides differ, so its energy and stress are their means, and any pair of numbers is in the order of the terminations.", "The slab is bare and stoichiometric. A learned potential (PET-OMat) chose its cut and starting positions, from which r²SCAN relaxed it, with its middle held. A reconstruction may have been missed, and no other thickness was tried.", "The values leave out spin–orbit coupling.", "The remaining notes are on the crystal's structure and ground state.", "Few compounds of Pa have been made, so a missing competing phase is likelier than usual.", "A partly filled 5f shell has several states in r²SCAN, and a calculation can end in one that is up to 0.1 eV per atom above the lowest, with another gap and another ranking of the magnetic orders. In our tests, r²SCAN's volumes for metals with moments on uranium, plutonium or americium ran from 6% too small to 15% too large.", "The ground state's moments on protactinium are the spins alone, without the orbital moments that spin–orbit coupling brings. The real moments on protactinium, and their order, may be quite different, and in many such metals they vanish.", "DFT can miss strong correlation in the 5f bands of protactinium, so the real states at the Fermi level may be quite different.", "r²SCAN can give a metal moments that are too large, or that the real one lacks, and can choose the wrong order."], "caution": "Some of these results are doubtful; see the notes after them.", "structure": {"cell": {"a": 6.711}, "sites": [["Pa", "2a", 0, 0, 0], ["Pa", "6c", 0.25, 0, 0.5], ["H", "24k", 0, 0.1544, 0.303]], "relaxed_in": "r²SCAN", "starting_structure": "a calculated one from the Materials Project", "slab": {"atoms": 64, "thickness_A": 13.4, "surface_cell": {"a": 6.71, "b": 6.71, "gamma": 90.0}}}, "values": {"mean_surface_energy_J_per_m2": 1.17, "work_function_eV": [2.84, 3.37], "mean_tensile_surface_stress_averaged_over_directions_N_per_m": 0.7, "outer_atoms_move_out_from_slab_middle_A": [{"H": -0.07}, {"H": -0.01}], "moment_within_spheres_of_topmost_atoms_μB": [{"Pa": 1.1}, {"Pa": 0.86}], "their_moment_within_spheres_in_the_crystal_μB": [{"Pa": 0.97}, {"Pa": 0.9}]}, "ground_state": {"method": "r²SCAN", "program": "dft", "energy_above_hull_meV_per_atom": 0, "magnetic_order": "ferromagnetic"}, "notes_on_the_results": {"notes": ["Relaxing moves H atoms by up to 1.0 Å, so the values are of a face that has rearranged, and may no longer end as it was cut.", "The cut breaks 31.1 Pa–H (2.28 to 2.37 Å) and 15.5 Pa–Pa (3.36 to 3.75 Å) bonds per nm², besides 2.2 H–H (2.07 Å) contacts, for the two new faces together.", "Another cut of this face gives 1.19 J/m², as the mean of its two sides.", "The remaining notes are on the crystal's structure and ground state.", "Only estimates put some other structures of this formula higher, so one may still be lower. They rest partly on a stored DFT result in the DFT code's r²SCAN, and partly on a structure that a learned potential relaxed, and DFT didn't."]}, "run_times": {"this_property": ["The learned potential PET-OMat, first guess at the structure, which DFT may not use (32 atoms): 12 s on 4 vCPUs (AMD EPYC).", "The learned potential PET-OMat, screening and relaxations of candidate slabs, 5 runs: from 14 s (at most 96 atoms) to 3.5 min (at most 200 atoms, 5 faces) on 16 vCPUs (AMD EPYC), summing to 8.4 min.", "r²SCAN relaxation in a fixed cell, 5 runs (spin-polarised, cell with vacuum): from 3.5 min (64 atoms, 36 k-points, 6 steps) to 21 min (128 atoms, 18 k-points, 10 steps) on 16 vCPUs (AMD EPYC), summing to 52 min.", "r²SCAN single point, 8 runs (spin-polarised): from 69 s (32 atoms, 810 k-points) to 19 min (128 atoms, 36 k-points, cell with vacuum) on 16 vCPUs (AMD EPYC), summing to 53 min.", "Together these used 30 vCPU-hours.", "These runs were for 5 cuts of its faces together."]}}